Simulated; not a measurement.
{"material": "amorphous Al₇₀Si₂₅Zr₅ oxide", "nominal_atomic_percent": {"Al": 26.42, "O": 62.26, "Si": 9.43, "Zr": 1.89}, "how_its_cells_were_made": "The learned potential PET-MAD-S 1.6 cooled 6 melts of about 98 atoms (starting temperature 3700 to 4100 K) at 81 to 90 K/ps, with its pressure corrected to DFT's, to 45% of their starting temperature, and then to 300 K in a few ps. VASP, in r²SCAN+rVV10 without spin, then relaxed each glass's atoms and volume at 0 K. Springs kept the hot anions from pairing. So fast a quench leaves more disorder than a real glass has, and the composition may really crystallise or unmix.", "cell": "Number 1 of 6. One cell's values scatter about the glass's.", "atoms_in_the_cell": {"Al": 26, "O": 61, "Si": 9, "Zr": 2}, "structure": {"method": "A learned potential's quench, last relaxed in r²SCAN+rVV10 by our DFT code.", "cubic_cell_side_angstrom": 10.713, "positions_angstrom": {"Al": [[10.5, 7.25, 10.0], [4.25, 7.7, 1.91], [7.23, 3.17, 3.92], [1.61, 3.76, 3.24], [4.33, 4.92, 4.29], [6.22, 0.86, 0.01], [8.24, 7.71, 6.89], [4.24, 1.82, 7.6], [1.91, 9.01, 1.02], [3.27, 7.75, 4.92], [10.0, 8.87, 1.8], [4.12, 7.73, 8.02], [6.36, 0.42, 4.82], [7.72, 3.66, 0.53], [8.42, 7.06, 4.02], [0.69, 0.73, 3.12], [9.43, 2.63, 2.45], [5.12, 5.84, 10.29], [3.55, 1.75, 4.39], [10.3, 4.24, 10.26], [6.28, 10.1, 8.01], [1.7, 5.61, 5.73], [5.8, 8.45, 5.3], [7.16, 2.43, 8.38], [1.85, 0.62, 6.99], [3.51, 10.05, 3.42]], "O": [[9.75, 8.09, 3.37], [4.71, 6.09, 2.67], [0.54, 1.65, 7.03], [0.72, 9.95, 2.15], [4.53, 0.67, 10.44], [8.84, 7.33, 10.44], [6.93, 10.27, 9.74], [0.08, 0.24, 4.66], [9.22, 0.86, 2.43], [5.89, 1.21, 7.88], [1.25, 7.3, 6.09], [4.5, 6.04, 8.42], [2.55, 7.23, 1.26], [8.35, 9.35, 1.39], [6.27, 4.85, 0.88], [6.65, 2.07, 5.05], [8.75, 1.9, 7.95], [4.21, 3.41, 8.2], [4.75, 4.82, 5.98], [9.27, 5.83, 4.89], [2.3, 9.06, 4.37], [0.34, 8.24, 0.57], [4.64, 9.34, 8.7], [6.04, 4.45, 3.68], [3.05, 0.67, 8.34], [0.13, 3.23, 9.03], [10.63, 7.86, 8.41], [2.92, 6.08, 4.53], [7.18, 8.52, 8.07], [3.52, 5.23, 10.71], [3.24, 1.52, 6.11], [4.69, 8.39, 3.86], [1.7, 4.79, 1.9], [1.33, 9.66, 6.89], [6.66, 6.29, 9.46], [5.35, 7.5, 0.48], [6.89, 4.09, 7.97], [3.29, 3.44, 3.88], [7.25, 7.51, 5.32], [6.1, 9.98, 6.16], [0.75, 4.49, 4.68], [2.4, 4.97, 7.13], [6.59, 0.56, 1.65], [0.71, 5.7, 10.44], [2.35, 9.76, 10.23], [9.59, 3.54, 0.96], [7.45, 6.47, 2.67], [9.04, 3.36, 4.16], [6.99, 2.38, 10.2], [8.54, 6.19, 7.62], [7.62, 3.0, 2.22], [7.41, 10.15, 3.82], [9.46, 8.65, 6.13], [0.49, 2.47, 2.84], [8.58, 4.66, 9.84], [4.74, 0.46, 4.09], [2.47, 7.74, 8.4], [3.52, 9.34, 1.84], [9.9, 3.88, 6.66], [2.46, 0.84, 3.37], [4.39, 7.87, 6.29]], "Si": [[7.87, 10.63, 2.34], [3.99, 4.79, 7.41], [3.61, 10.42, 9.57], [7.68, 5.32, 8.62], [6.22, 5.5, 2.39], [9.84, 4.38, 5.15], [10.17, 2.61, 7.7], [2.17, 5.71, 0.69], [1.21, 8.16, 7.55]], "Zr": [[7.19, 8.24, 10.25], [0.17, 9.08, 4.92]]}}, "density": {"method": "The volume that VASP's r²SCAN+rVV10 gave after the learned potential's quench.", "known_error": "It was 4% from the measured density (root mean square) in 45 oxide glasses and dense films.", "g_per_cm3": 2.85}, "thermal_conductivity": {"method": "Calculated by the harmonic theory of Allen and Feldman, in r²SCAN+rVV10 without spin, by our plane-wave PAW DFT code. That relaxed the cell's atoms again at its volume, to 0.003 eV/Å, and found its force constants by perturbation theory, at 500 eV and Γ. They were interpolated to 4×4×4 wavevectors, with the long-ranged forces of the Born charges. A mode's diffusivity sums its couplings to the others by the heat flux, and we gave that sum's delta function a Gaussian's standard deviation of 1.5 meV, which is four spacings of the lower half of the modes. The modes have Bose–Einstein statistics, and the structure is frozen at every temperature. Anharmonicity, the long free paths of sound waves, any electrons' heat and a film's interfaces are left out.", "known_error": "It usually reads low, and it failed its check on films. For about 55 bulk oxide glasses at room temperature, it gave a median 0.8 of the measured value, and 0.65 to 1.1 for eight in ten. About a quarter of those were measured as diffusivities, which we multiplied by our own heat capacities. For 19 oxide and nitride films the median was 0.8 too, but that range was 0.5 to 1.6, and it predicted the changes between one laboratory's films no better than assuming none. In–Zn and In–Ga–Zn oxides read 0.45 to 0.75, and no oxide of Hf or Zr could be checked. Other temperatures are nearly unchecked, and the cold values can be much lower still, as Si₃N₄'s was at 100 K.", "at_300_k_w_per_m_k": 1.07, "along_x_y_and_z_at_300_k_w_per_m_k": [1.13, 1.09, 1.0], "by_temperature_w_per_m_k": {"100 K": 0.46, "150 K": 0.688, "200 K": 0.858, "250 K": 0.982, "300 K": 1.07, "400 K": 1.2, "500 K": 1.27, "600 K": 1.31}}, "dielectric_response": {"method": "Perturbation theory in r²SCAN+rVV10 by our DFT code, on a shifted 2×2×2 mesh, with the ions' part from the harmonic modes at Γ. One soft mode can dominate that part in a cell.", "known_error": "These weren't themselves checked against measurements. In 356 oxide cells both constants were a median 2% above those of a method in VASP, whose static constant erred by about 25% against measured oxides. That one was 1.6 to 1.8 times too high for five of nine films with much La or Zr, and only 0.4 to 0.6 of the four highest measured constants, those of Nb₂O₅, SrTa₂O₆, LaLuO₃ and a bismuth borate.", "electronic_dielectric_constant": 2.6, "static_dielectric_constant": 6.59, "mean_born_charges_e": {"Al": 2.73, "O": -1.76, "Si": 3.13, "Zr": 4.16}}, "run_times": ["r²SCAN+rVV10 relaxation, perturbation theory with a field and Allen–Feldman sums in our DFT code (98 atoms): 360 s on 16 vCPUs (AMD EPYC)."]}